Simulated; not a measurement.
{"formula": "PbTiTeO6", "space_group": "P-31c", "property": "orbital make-up of the electronic states", "method": {"name": "r²SCAN, with Löwdin's projections of the states", "program": "our DFT code", "known_error": "In our tests on 61 crystals, our DFT code and VASP agreed within 0.05 eV on a centre and 1 point on a share nine times in ten, but another choice of orbitals often changes a share by 10 to 60% of itself, and typically moves a centre by 0.1 eV, or by 0.3 for an early metal's d and 0.7 for a metal's p."}, "notes": ["Our DFT code projects the states on free atoms' orbitals, made orthogonal by Löwdin's method, and our own script averages over energy, so counts and shares are approximate.", "A shell's centre is the mean energy of the middle 80% of its filled states, over all its element's atoms, and its marks are the means around their 10% and 90% points. Its count includes its share of the bonds, so a formally empty shell has one too.", "What a shell has below the lowest energy that is counted, as in the 2s bands of N, O and F, is left out, so its count can be short.", "Energies are from the valence-band top, and states are counted down to −12 eV, or −17 for Pb 6s and Te 5s. A shell may have gaps between its marks, so its centre is a mean and needn't be a level. Weight in a distant band can pull a mark far out, and the centre too.", "The shares of the highest filled and the lowest empty state are means over any states that are degenerate with them. Those within 0.3 eV can differ, since a flatter band nearby can outweigh that state.", "The rest of the states lies in shells that aren't named, such as most elements' outer s, or in no orbital, as between the atoms. Most metals' empty p shells aren't projected on, so their neighbours' counts and shares take in part of that weight.", "These states are calculated without spin–orbit coupling, which would split Pb 6p and Te 5p.", "The remaining notes are on the crystal's structure and ground state.", "The gap in r²SCAN is typically 20 to 30% too narrow, by our tests."], "values": {"filled_shells": {"Pb 6s": {"electrons_per_atom": 1.9, "centre_eV": -5.38, "lower_mark_eV": -7.5, "upper_mark_eV": -0.7}, "Pb 6p": {"electrons_per_atom": 0.8, "centre_eV": -3.72, "lower_mark_eV": -6.2, "upper_mark_eV": -2.1}, "Ti 3d": {"electrons_per_atom": 1.9, "centre_eV": -3.75, "lower_mark_eV": -6.2, "upper_mark_eV": -2.0}, "Te 5s": {"electrons_per_atom": 0.7, "centre_eV": -9.91, "lower_mark_eV": -10.2, "upper_mark_eV": -8.6}, "Te 5p": {"electrons_per_atom": 1.2, "centre_eV": -5.96, "lower_mark_eV": -6.5, "upper_mark_eV": -4.4}, "O 2p": {"electrons_per_atom": 4.9, "centre_eV": -3.14, "lower_mark_eV": -6.2, "upper_mark_eV": -1.5}}, "shares_within_0.3_eV_of_the_valence_band_top_percent": {"O 2p": 73, "Pb 6s": 22, "Ti 3d": 1, "Te 5p": 1, "Pb 6p": 1, "the rest": 3}, "shares_within_0.3_eV_of_the_conduction_band_bottom_percent": {"Ti 3d": 58, "O 2p": 16, "Te 5s": 15, "Pb 6p": 3, "the rest": 7}, "shares_of_the_highest_filled_state_percent": {"O 2p": 74, "Pb 6s": 22, "Te 5p": 1, "the rest": 3}, "shares_of_the_lowest_empty_state_percent": {"Ti 3d": 55, "Te 5s": 16, "O 2p": 14, "Pb 6p": 6, "the rest": 10}}, "structure": {"cell": {"a": 5.22, "c": 10.741}, "sites": [["Pb", "2b", 0, 0, 0], ["Ti", "2c", "1/3", "2/3", 0.25], ["Te", "2d", "2/3", "1/3", 0.25], ["O", "12i", 0.0056, 0.3872, 0.6494]], "relaxed_in": "r²SCAN", "starting_structure": "a calculated one from the Alexandria database"}, "ground_state": {"method": "r²SCAN", "program": "our DFT code", "energy_above_hull_meV_per_atom": 0, "magnetic_order": "none"}, "run_times": {"this_property": ["Our DFT code, r²SCAN single point with density of states (18 atoms, 108 k-points, 864-point k-mesh for the density of states): 16 s on 16 vCPUs (AMD EPYC)."]}}